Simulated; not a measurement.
{"formula": "CdGa2S4", "space_group": "I-4", "property": "the gap in a hybrid whose share of exact exchange follows the crystal's screening", "method": {"name": "a dielectric-dependent hybrid, starting from the crystal as relaxed in r²SCAN", "program": "dft", "run_in": "DD-r²SCANH with spin–orbit coupling", "in_general": "DD-r²SCANH is r²SCAN with a share 1/ε∞ of exact exchange at every range. Elements beyond Ni bring spin–orbit coupling, except beside some lanthanides. Zero-point motion, narrowing wide gaps by up to 1 eV, is omitted. Allowing for both, over 39 solids (Riemelmoser et al., 2026, Nat. Commun. 17, 8323) its mean error was 0.1 eV for gaps under 4.5 eV and 0.4 above. HSE06 rivals it only below 2 eV. The DFT code gives the permittivity and the levels, and our own scripts find the band edges among them.", "caveats": ["This hybrid has no fitted number, but its authors chose r²SCAN as its base by agreement with measured band gaps, and this crystal may have been among those compared."]}, "notes": ["The DFT code calculated the crystal as relaxed in r²SCAN, with no atom moved, in the dielectric-dependent hybrid DD-r²SCANH, which here is r²SCAN with 18.7% exact exchange at every range."], "values": {"band_gap_by_DD-r²SCANH_in_eV": 3.85, "excess_of_the_least_direct_gap_over_the_band_gap_by_DD-r²SCANH_in_eV": 0, "electronic_permittivity_by_r²SCAN": 5.36}, "structure": {"cell": {"a": 5.6, "c": 10.198}, "sites": [["Cd", "2a", 0, 0, 0], ["Ga", "2b", 0, 0, 0.5], ["Ga", "2c", 0, 0.5, 0.25], ["S", "8g", 0.2332, 0.2271, 0.6354]], "relaxed_in": "r²SCAN", "starting_structure": "a measured one from the Crystallography Open Database"}, "notes_on_the_results": {"notes": ["That share is the inverse of the electronic permittivity, which by perturbation theory in r²SCAN is 5.36, the mean of the principal values 5.34, 5.37 and 5.37.", "Band gap in DD-r²SCANH, with spin–orbit coupling: 3.85 eV, direct, at Γ. Without the coupling the band gap is 3.88 eV."]}, "run_times": {"this_calculation": ["r²SCAN DFPT permittivity and Born charges with their ground state (7 atoms, 5×5×5 k-mesh, 5×5×5 k-mesh for the density and further k-points of its own for the field's response): 14 s on 16 vCPUs (AMD EPYC).", "r²SCAN-based global hybrid single point with band energies (7 atoms, 4×4×4 k-mesh, bands at 2 k-points): 41 s on 16 vCPUs (AMD EPYC).", "r²SCAN+SOC single point with band energies (7 atoms, 36 k-points, with a search for the band edges over many further k-points): 11 s on 16 vCPUs (AMD EPYC).", "r²SCAN-based global hybrid+SOC single point with band energies (7 atoms, 4×4×4 k-mesh, bands at 1 k-point): 3.0 min on 16 vCPUs (Intel Xeon).", "Together these used 66 vCPU-minutes."]}}